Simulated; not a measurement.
{"formula": "ZrRhIrPt", "space_group": "Pmmm", "property": "plasma frequency and Fermi velocity", "method": {"name": "r²SCAN", "program": "The DFT code and BoltzTraP2 26.3.1", "known_error": "In our tests on 28 metals, its plasma frequencies missed the measured ones by 13% in the median and were mostly too high, most of all in the magnets Fe and FeSn, at 1.7 and 2.6 times the measured."}, "notes": ["BoltzTraP2 interpolated the bands from 510 irreducible k-points. The sums over the Fermi surface are at 300 K, without spin–orbit coupling. The plasma frequency is Drude's, unscreened. All electrons are taken to have one mean free path λ, which isn't calculated. Correlations that make electrons heavier are left out."], "values": {"plasma_frequency_eV": 5.62, "rms_fermi_velocity_1e5_m_per_s": 6.16, "resistivity_times_mean_free_path_1e-16_ohm_m2": 9.99, "lowest_plasma_frequency_eV": 5.4, "highest_plasma_frequency_eV": 5.86, "resistivity_times_mean_free_path_along_best_axis_1e-16_ohm_m2": 9.25, "resistivity_times_mean_free_path_along_worst_axis_1e-16_ohm_m2": 10.9}, "structure": {"cell": {"a": 3.902, "b": 3.989, "c": 4}, "sites": [["Zr", "1a", 0, 0, 0], ["Rh", "1d", 0.5, 0, 0.5], ["Ir", "1f", 0.5, 0.5, 0], ["Pt", "1g", 0, 0.5, 0.5]], "relaxed_in": "r²SCAN", "starting_structure": "a calculated one from the Alexandria database"}, "ground_state": {"method": "r²SCAN", "program": "dft", "energy_above_hull_meV_per_atom": 12, "magnetic_order": "none"}, "notes_on_the_results": {"notes": ["The plasma frequency is 5.86 eV along c, 5.59 along b and 5.40 along a, with a root mean square of 5.62. On their own k-mesh, these sums have 0.50 states per eV and atom at the Fermi level.", "The resistivity times λ is 9.25 × 10⁻¹⁶ Ω m² along c, 9.99 along b and 10.9 along a, with a harmonic mean of 9.99."]}, "run_times": {"this_property": ["r²SCAN single point with band energies, 3 runs (4 atoms, 686 k-points): from 11 s (bands at 200 k-points) to 15 s (bands at 320 k-points) on 4 vCPUs (AMD EPYC), summing to 40 s.", "BoltzTraP2, band interpolation and Boltzmann transport, 2 runs (4 atoms, 5 bands): 9 s (200 irreducible k-points) and 11 s (510 irreducible k-points) on 4 vCPUs (AMD EPYC).", "Together these used 4.0 vCPU-minutes."]}}